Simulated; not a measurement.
{"formula": "Hf3Ni2Ru", "space_group": "P4/mmm", "property": "relaxed structure and formation energy", "method": {"name": "r²SCAN", "program": "dft", "known_error": "On alloys and other crystals with few anions or none in our tests, it missed measured formation enthalpies by 0.05 eV per atom and volumes by 1.5% on average. Its competing phases and elements may have used any of our builds. Put on one zero, their energies agreed within 0.13 meV per atom in nine of ten, but about one magnetic run in fifty ended in another state."}, "notes": ["A learned potential took the relaxation's first steps, and DFT finished it. No distortion of lower symmetry was looked for, except any that an order of spins or orbitals brings, so the crystal may be unstable against one.", "The values with spin–orbit coupling rest on a further run, with no atom moved. All the others leave it out.", "The hull is built from a list of measured and predicted phases of these elements, in the same method. Most of those were relaxed by a learned potential and then loosely by DFT, which in a few left the potential's cell as it was.", "In our tests the cohesive energies of 22 transition metals missed by 0.4 eV per atom on average, and a compound carries its elements' errors in proportion.", "The states at the Fermi level are averaged over about 0.1 eV.", "A label such as Hf1 counts that element's sites, in the structure's order.", "The formation energy is relative to hcp Hf, ferromagnetic fcc Ni and hcp Ru.", "Our list of phases has no other structure of this formula, so none was compared."], "values": {"formation_energy_eV_per_atom": -0.531, "energy_above_hull_meV_per_atom": 90, "cohesive_energy_eV_per_atom": 6.31, "band_gap_eV": 0.0, "states_at_fermi_level_per_eV_per_atom": 0.64, "unenhanced_sommerfeld_coefficient_mJ_per_K2_per_mol_of_atoms": 1.5, "density_g_per_cm3": 12.89, "volume_Å3_per_atom": 16.19, "magnetic_order": "none", "formation_energy_with_spin_orbit_eV_per_atom": -0.541, "band_gap_with_spin_orbit_eV": 0.0, "states_at_fermi_level_with_spin_orbit_per_eV_per_atom": 0.6, "dimensions_of_bonding": 3, "is_polar": false, "nearest_neighbours_Å": {"Hf–Ni": 2.72, "Hf–Ru": 2.78}, "neighbours": {"Hf1": "8 Ni at 2.78 Å and 6 Hf (4 at 3.17 and 2 at 3.18 Å)", "Hf2": "4 Ni at 2.72 Å, 4 Ru at 2.78 Å and 6 Hf (4 at 3.17, 1 at 3.18 and 1 at 3.29 Å)", "Ni": "8 Hf (4 at 2.72 and 4 at 2.78 Å), 4 Ni at 3.17 Å and 1 Ru at 3.18 Å", "Ru": "8 Hf at 2.78 Å, 4 Ru at 3.17 Å and 2 Ni at 3.18 Å"}, "lowest_mixture_of_other_formulas": [{"formula": "HfNi", "space_group": "Cmcm", "share_of_atoms": 0.667, "formation_energy_eV_per_atom": -0.5, "structure_is_from": "the Materials Project"}, {"formula": "HfRu", "space_group": "Pm-3m", "share_of_atoms": 0.333, "formation_energy_eV_per_atom": -0.864, "structure_is_from": "the Materials Project"}], "energy_above_that_mixture_meV_per_atom": 90}, "structure": {"cell": {"a": 3.171, "c": 9.659}, "sites": [["Hf", "1a", 0, 0, 0], ["Hf", "2g", 0, 0, 0.3297], ["Ni", "2h", 0.5, 0.5, 0.1706], ["Ru", "1d", 0.5, 0.5, 0.5]], "relaxed_in": "r²SCAN", "before_relaxation": {"source": "a calculated one from the Alexandria database", "space_group": "P4/mmm", "cell": {"a": 3.2, "c": 9.636}, "sites": [["Hf", "1a", 0, 0, 0], ["Hf", "2g", 0, 0, 0.3291], ["Ni", "2h", 0.5, 0.5, 0.1684], ["Ru", "1d", 0.5, 0.5, 0.5]]}}, "notes_on_the_results": {"notes": ["No lower state came from starting with parallel or opposed spins."]}, "run_times": {"relaxation_and_ground_state": ["The learned potential PET-OMat, first guess at the structure, which DFT may not use (6 atoms): 7 s on 4 vCPUs (Intel Xeon).", "r²SCAN single point, 13 runs: from 8 s (6 atoms, 324 k-points, light settings) to 43 s (12 atoms, 192 k-points, spin-polarised, light settings) on 4 vCPUs (AMD EPYC), summing to 3.8 min.", "r²SCAN relaxation (6 atoms, 392 k-points, 5 steps): 19 s on 4 vCPUs (AMD EPYC).", "r²SCAN relaxation (6 atoms, 968 k-points, 4 steps): 10 s on 16 vCPUs (AMD EPYC).", "r²SCAN single point with band energies (6 atoms, 432 k-points, bands at 234 k-points): 25 s on 4 vCPUs (AMD EPYC).", "r²SCAN single point with density of states (6 atoms, 243 k-points, 1,944-point k-mesh for the density of states): 13 s on 4 vCPUs (AMD EPYC).", "r²SCAN+SOC single point with density of states (6 atoms, 243 k-points, 1,944-point k-mesh for the density of states): 19 s on 16 vCPUs (AMD EPYC).", "Together these used 27 vCPU-minutes."]}}